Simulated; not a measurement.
{"title": "Electromigration barriers: the Al adatom on CuAl(11-1)", "crystal": {"formula": "CuAl", "structure": "space group C2/m", "space group": "C2/m (12)", "r²SCAN conventional cell's edges in Å, and its angles": [11.975, 4.066, 6.854, 90.0, 124.883, 90.0]}, "face": "A bare cut whose top atoms have shifted to the lowest form that was found within its own cell, 0.03 J/m² under the relaxed ideal cut in r²SCAN. The learned potentials PET-MAD and PET-OMat proposed such forms, and DFT relaxed their lowest few. Such a form can have a whole layer shifted, or two atoms exchanged. There was no search for a wider reconstruction or for segregation. It has Al outermost. The face was chosen before that search, among relaxed ideal cuts. Of this plane's 3 cuts this was the lowest in r²SCAN, at the exact composition. Those cuts are all between whole layers. A face with only part of its top layer wasn't among them, and can be lower.", "method": "Plane-wave PAW DFT, in a periodic slab of 81 atoms, 8.5 Å thick, with its lowest layers held, about 15 Å of vacuum and a dipole correction, at the perfect crystal's lattice at 0 K, with no spin–orbit coupling or zero-point energy. The learned potential PET-MAD proposed the starting structures, and gives none of the values. Structures and vibrations are r²SCAN's, without spin, with 0.25 eV of Gaussian smearing and k-points about 0.24 Å⁻¹ apart. Energies are single points on an interpolated mesh that is twice as fine, extrapolated from 0.15 eV of smearing to none, each with a search for lower electronic and magnetic states at 0.32 Å⁻¹. PBEsol and RPBE take those structures, scaled to their own volumes of the crystal. The smooth cutoff's middle is 450 eV in r²SCAN and 360 eV in the others. The vibrations of form 2 and the saddle of hop 2 were run separately, in 14 minutes on an H100, and aren't among its listed runs.", "lab_check": "This method missed its lab check. The main method differed from 11 measured barriers of a metal's own adatom, on faces of Al, Cu, Ir, Rh and W, by 22% on average (9 too high), and gave no value for 1 more. Our limit for passing is 20%. Vacancies, formation energies and compounds' faces are unchecked.", "our_tests": "In r²SCAN, on pure metals, larger slabs moved 47 defects' easiest barriers on average by 5% of their mean size (0.29 eV at most, and 8 by over 10%), their formation energies by 10% (0.22 eV, and 22), and 39 activation energies by 4% (0.28 eV, and 7). Denser k-points moved barriers and activation energies by under 1% on average, and δD's prefactor by up to twofold. Compounds' faces weren't tested so. A search can miss a lower form or route. ", "about": "As this defect travels it carries 1 Al atom with it. A migration barrier is the highest saddle of the lowest route found on which the defect advances without end, over the lowest form that has the same atoms, which needn't lie on that route. How much it carries depends on its number too, so the activation energy adds its formation energy, with atoms taken from or given to the bulk. That is an effective energy at 300 °C, with the chemical potentials that the bulk's single defects set at the exact composition. δD is its number per area in equilibrium, with its vibrations' entropy, times its diffusion coefficient and an atom's volume, on a terrace with no steps or thermal expansion. Neither δD nor the activation energy is given where it forms for under 0.15 eV in this slab, since a face with so cheap a defect wouldn't stay in this form. Rates are from classical harmonic transition-state theory, with the forms in equilibrium with each other, and are poor for barriers under about 0.15 eV. All methods use r²SCAN's vibrations of all the free atoms, in which any mode under 0.7 THz counts as that, but for a saddle's unstable one. Diffusion is that of a walk on the listed hops. A hop with no prefactor of its own takes that of r²SCAN's limiting one, and a form with no vibrations of its own takes the entropy of r²SCAN's lowest. The walk's count of parallel paths can be threefold off. The temperatures stand for a working chip, an accelerated test and the hottest step in making its wiring, at zero pressure. The current's force isn't calculated here. Lengths are in Å, volumes in Å³, charges in e and moments in μB. Bader charges are rough, and are left out where the program found their basins unstable.", "search": {"about": "The potential tried the extra atom's hops, alone and in exchange with a neighbour. The defect could have at most two further misplaced atoms or empty sites, within about 5 Å, and no deeper than 1.6 Å. That width left out its displaced neighbours. A second search, from another seed, went on from the first. It sought no saddle over 7 eV. r²SCAN screened the likely hops by single points, and refined the lowest routes by climbing-image elastic bands.", "on the potential": {"forms": 12, "elastic bands": 65}, "in r²SCAN": {"single points": 19, "relaxations": 5, "elastic bands": 5}}, "effective formation energy of its lowest form, eV": {"r²SCAN": -0.03, "PBEsol": -0.08, "RPBE": -0.02, "spread": "0.05 eV"}, "supercell": [[11.3421, 6.1904, 0.0], [-7.6274, 6.1904, 0.0], [0.0, 0.0, 23.0]], "top layers of the clean face, in r²SCAN": {"Al": {}, "Cu": {}}, "forms, with energies over each method's lowest": [{"form": 1, "energy, eV": {"r²SCAN": 0.0, "PBEsol": 0.0, "RPBE": 0.03}, "in r²SCAN": {"parts": [{"part": "Al adatom", "height over the top": 0.01, "straight beneath": "Al, 2.7 down", "neighbours": {"Cu": "1 at 2.63, 1 at 2.65, 1 at 2.66", "Al": "1 at 2.69, 2 at 2.73, 1 at 2.82"}}], "structure": {"elements, in order": "Al15Cu15Al25Cu27", "positions": [[0.1046, 0.1257, 6.5619], [2.5605, 5.5858, 7.631], [0.5877, 2.6338, 7.8976], [3.3333, 2.1975, 8.7229], [0.0563, 5.4359, 8.9895], [-1.1997, 6.3161, 6.5619], [8.8837, 5.5858, 7.631], [-0.7166, 8.8242, 7.8976], [2.029, 8.3879, 8.7229], [6.3795, 5.4359, 8.9895], [5.1235, 6.3161, 6.5619], [-3.7627, 5.5858, 7.631], [5.6066, 8.8242, 7.8976], [8.3522, 8.3879, 8.7229], [-6.2669, 5.4359, 8.9895], [0.5815, 4.7362, 6.5], [2.614, 3.2209, 6.5619], [-2.9808, 7.896, 6.6237], [4.6936, 4.0899, 7.7394], [-2.0768, 6.9318, 8.881], [6.9047, 4.7362, 6.5], [1.3097, 9.4113, 6.5619], [3.3423, 7.896, 6.6237], [3.3893, 10.2803, 7.7394], [4.2463, 6.9318, 8.881], [-5.7417, 4.7362, 6.5], [-3.7092, 3.2209, 6.5619], [-1.6766, 1.7056, 6.6237], [-1.6296, 4.0899, 7.7394], [-0.7726, 0.7414, 8.881], [3.8276, 4.6825, 10.0485], [1.258, 3.88, 11.1801], [-2.0828, 7.1509, 11.3475], [-5.6145, 6.8068, 12.2401], [5.0471, 3.702, 12.4956], [2.6409, 3.0932, 13.8721], [3.6592, 12.1433, 14.0822], [2.6162, 5.5368, 15.0142], [2.5227, 10.8839, 10.0707], [-0.057, 10.1281, 11.1637], [4.2497, 7.1655, 11.3802], [0.8006, 6.6413, 12.1674], [3.7501, 9.9229, 12.4769], [1.3773, 9.3434, 13.8528], [-1.3425, 6.1042, 13.891], [8.907, 5.5099, 15.0583], [-2.5288, 4.6845, 10.0201], [6.2576, 10.1076, 11.1594], [-0.7226, 1.0204, 11.4596], [7.1184, 6.7389, 12.2093], [-1.2223, 3.7654, 12.3278], [-3.7449, 3.0655, 13.6851], [4.9486, 5.9703, 13.9848], [-3.6056, 5.3997, 15.025], [-1.4202, 3.6135, 15.0103], [-0.7244, 3.0981, 9.9505], [1.2955, 1.576, 10.0588], [-4.296, 6.2888, 10.1338], [3.361, 2.4807, 11.2331], [2.9647, 5.2093, 12.3608], [0.3416, 2.1862, 13.673], [9.3571, 7.6139, 13.6278], [0.6649, 4.6394, 13.707], [-5.4367, 6.9395, 14.6446], [5.5915, 3.096, 9.962], [-0.0087, 7.7827, 10.0859], [2.0537, 6.2802, 10.0922], [2.0413, 8.6627, 11.2381], [9.3033, 5.2851, 12.3759], [-0.7884, 8.3674, 13.1475], [-3.2993, 7.5635, 13.4843], [7.0395, 4.6554, 13.586], [0.838, 7.0522, 14.5481], [4.287, 9.2946, 9.9572], [6.3126, 7.7755, 10.0747], [8.3708, 6.2826, 10.1091], [-2.9469, 2.4578, 11.2061], [-3.347, 5.237, 12.3627], [5.4131, 8.3252, 13.3058], [3.0203, 7.5753, 13.4824], [-5.593, 4.6681, 13.587], [7.1029, 6.987, 14.5951]]}}}, {"form": 2, "energy, eV": {"r²SCAN": 0.1, "PBEsol": 0.13, "RPBE": 0.0}, "in r²SCAN": {"parts": [{"part": "Al on Cu's site", "site's depth under the top": 1.5}, {"part": "Cu adatom", "height over the top": -0.3, "straight beneath": "Cu, 7.0 down", "neighbours": {"Al": "2 at 2.43, 1 at 2.46, 2 at 2.57", "Cu": "1 at 2.68, 1 at 2.83"}}], "the parts' distances from each other, from an antisite's lattice site": [2.72], "its vibrations' entropy over form 1's, in k": -0.3, "its share of these defects at 300 °C": 0.09}}, {"form": 3, "energy, eV": {"r²SCAN": 0.38, "PBEsol": 0.32, "RPBE": 0.42}, "in r²SCAN": {"parts": [{"part": "Al adatom", "height over the top": -0.12, "straight beneath": "no atom", "neighbours": {"Cu": "1 at 2.46, 1 at 2.56, 1 at 2.58, 1 at 2.59", "Al": "1 at 2.81, 1 at 2.92, 1 at 2.94"}}], "other atoms far off any site, with that distance": [["Cu", 0.78]]}}, {"form": 4, "energy, eV": {"r²SCAN": 0.52, "PBEsol": 0.5, "RPBE": 0.48}, "in r²SCAN": {"parts": [{"part": "Al adatom", "height over the top": 0.76, "straight beneath": "no atom", "neighbours": {"Cu": "1 at 2.52, 1 at 2.59, 1 at 2.74", "Al": "1 at 2.61, 1 at 2.76"}}]}}, {"form": 5, "energy, eV": {"r²SCAN": 0.58, "PBEsol": 0.52, "RPBE": 0.52}, "in r²SCAN": {"parts": [{"part": "Al adatom", "height over the top": 0.58, "straight beneath": "Cu, 9.0 down", "neighbours": {"Cu": "1 at 2.43, 1 at 2.59, 1 at 2.91", "Al": "1 at 2.67, 1 at 2.81, 1 at 3.14"}}]}}], "hops, with energies likewise": [{"hop": 1, "from form": 1, "to form": 3, "moves": ["Al goes 1.84 Å", "Cu goes 1.21 Å"], "saddle, eV": {"r²SCAN": 0.5, "PBEsol": 0.38, "RPBE": 0.48}}, {"hop": 2, "from form": 3, "to form": 4, "moves": ["Al goes 1.63 Å", "Cu goes 1.06 Å"], "saddle, eV": {"r²SCAN": 0.58, "PBEsol": 0.52, "RPBE": 0.57}, "r²SCAN Vineyard prefactor from form 1, THz": 5.5}, {"hop": 3, "from form": 1, "to form": 5, "moves": ["Al goes 2.06 Å"], "saddle, eV": {"r²SCAN": 0.66, "PBEsol": 0.53, "RPBE": 0.58}}, {"hop": 4, "from form": 4, "to form": 1, "moves": ["Al goes 3.75 Å"], "saddle, eV": {"r²SCAN": 0.79, "PBEsol": 0.75, "RPBE": 0.69}, "r²SCAN Vineyard prefactor from form 1, THz": 7.7}, {"hop": 5, "from form": 5, "to form": 1, "moves": ["Al goes 4.47 Å"], "saddle, eV": {"r²SCAN": 0.94, "PBEsol": 0.91, "RPBE": 0.81}, "r²SCAN Vineyard prefactor from form 1, THz": 20.0}], "directions": {"along [1-10]": {"the hops in one period of r²SCAN's route, each in some orientation and sense": [4, 1, 2], "limiting hop": {"r²SCAN": 4, "PBEsol": 4, "RPBE": 4}, "migration barrier, eV": {"r²SCAN": 0.79, "PBEsol": 0.75, "RPBE": 0.69, "spread": "0.10 eV, or 13% of their mean size"}, "rates": {"r²SCAN unstable mode, i THz": 1.5, "r²SCAN Vineyard prefactor from form 1, in the fixed cell, THz": 7.7, "prefactor in a method with another limiting hop or lowest form, from r²SCAN's vibrations of those, as used, THz": {"RPBE": 10.0}, "log10 of the passages over one such saddle each way, per second, over the number of defects in the lowest form": {"100 °C": {"r²SCAN": 2.2, "PBEsol": 2.8, "RPBE": 3.7, "spread": 1.5}, "300 °C": {"r²SCAN": 6.0, "PBEsol": 6.3, "RPBE": 6.9, "spread": 0.9}, "400 °C": {"r²SCAN": 7.0, "PBEsol": 7.3, "RPBE": 7.8, "spread": 0.8}}}, "log10 of the defect's own diffusion coefficient at 300 °C, in cm²/s": {"r²SCAN": -8.5, "PBEsol": -8.1, "RPBE": -7.8}, "limiting saddle, in r²SCAN": {"moving atoms": [{"element": "Al", "off the straight line": 0.88, "neighbours": {"Cu": "1 at 2.50, 1 at 2.76", "Al": "1 at 2.59, 1 at 2.83"}}], "structure": {"elements, in order": "Al15Cu15Al25Cu27", "positions": [[0.1046, 0.1257, 6.5619], [2.5605, 5.5858, 7.631], [0.5877, 2.6338, 7.8976], [3.3333, 2.1975, 8.7229], [0.0563, 5.4359, 8.9895], [-1.1997, 6.3161, 6.5619], [8.8837, 5.5858, 7.631], [-0.7166, 8.8242, 7.8976], [2.029, 8.3879, 8.7229], [6.3795, 5.4359, 8.9895], [5.1235, 6.3161, 6.5619], [-3.7627, 5.5858, 7.631], [5.6066, 8.8242, 7.8976], [8.3522, 8.3879, 8.7229], [-6.2669, 5.4359, 8.9895], [0.5815, 4.7362, 6.5], [2.614, 3.2209, 6.5619], [-2.9808, 7.896, 6.6237], [4.6936, 4.0899, 7.7394], [-2.0768, 6.9318, 8.881], [6.9047, 4.7362, 6.5], [1.3097, 9.4113, 6.5619], [3.3423, 7.896, 6.6237], [3.3893, 10.2803, 7.7394], [4.2463, 6.9318, 8.881], [-5.7417, 4.7362, 6.5], [-3.7092, 3.2209, 6.5619], [-1.6766, 1.7056, 6.6237], [-1.6296, 4.0899, 7.7394], [-0.7726, 0.7414, 8.881], [3.8357, 4.6957, 10.0489], [1.2391, 3.9466, 11.0912], [-2.0363, 7.1805, 11.408], [-5.5711, 6.7368, 12.2126], [5.06, 3.6941, 12.5081], [2.514, 3.059, 13.4248], [3.642, 12.1476, 14.051], [2.6604, 5.2593, 15.043], [2.5171, 10.8728, 10.0475], [-0.0684, 10.0757, 11.1959], [4.2558, 7.1856, 11.3849], [0.7573, 6.7704, 12.2006], [3.7485, 9.9022, 12.512], [1.3509, 9.2747, 13.8819], [-1.3641, 5.9638, 14.0481], [8.911, 5.5179, 15.0284], [-2.5081, 4.6855, 10.0571], [6.2623, 10.1042, 11.1969], [-0.7526, 0.9773, 11.4105], [7.1105, 6.6998, 12.1866], [-1.283, 3.7052, 12.4835], [-3.6643, 3.1382, 13.8623], [4.9763, 6.0084, 13.9611], [-3.715, 5.564, 15.0718], [3.4211, 2.6423, 15.8183], [-0.7427, 3.0903, 9.9608], [1.2887, 1.5775, 10.0618], [-4.2815, 6.2759, 10.1211], [3.3882, 2.4538, 11.1626], [2.9671, 5.2724, 12.3574], [0.3158, 2.119, 13.4447], [9.3036, 7.5512, 13.4957], [0.6982, 4.6687, 13.5336], [-5.5224, 7.0561, 14.6528], [5.6003, 3.1, 9.9621], [-0.0027, 7.7777, 10.063], [2.0477, 6.2899, 10.1088], [2.0629, 8.6795, 11.2333], [9.299, 5.2106, 12.3516], [-0.8761, 8.3234, 13.4317], [-3.2894, 7.6122, 13.5174], [7.0454, 4.6471, 13.6092], [0.8952, 6.9052, 14.6079], [4.2939, 9.294, 9.9668], [6.3156, 7.7819, 10.0769], [8.3751, 6.2816, 10.1026], [-2.9697, 2.4691, 11.2229], [-3.3529, 5.2738, 12.3821], [5.4818, 8.3576, 13.2721], [3.0432, 7.5507, 13.5358], [-5.5933, 4.6861, 13.62], [7.1274, 7.019, 14.5839]]}}}, "across [1-10]": {"the hops in one period of r²SCAN's route, each in some orientation and sense": [5, 3], "limiting hop": {"r²SCAN": 5, "PBEsol": 5, "RPBE": 5}, "migration barrier, eV": {"r²SCAN": 0.94, "PBEsol": 0.91, "RPBE": 0.81, "spread": "0.12 eV, or 14% of their mean size"}, "rates": {"r²SCAN unstable mode, i THz": 2.0, "r²SCAN Vineyard prefactor from form 1, in the fixed cell, THz": 20.0, "prefactor in a method with another limiting hop or lowest form, from r²SCAN's vibrations of those, as used, THz": {"RPBE": 27.0}, "log10 of the passages over one such saddle each way, per second, over the number of defects in the lowest form": {"100 °C": {"r²SCAN": 0.7, "PBEsol": 1.0, "RPBE": 2.4, "spread": 1.7}, "300 °C": {"r²SCAN": 5.1, "PBEsol": 5.3, "RPBE": 6.3, "spread": 1.2}, "400 °C": {"r²SCAN": 6.3, "PBEsol": 6.5, "RPBE": 7.3, "spread": 1.0}}}, "log10 of the defect's own diffusion coefficient at 300 °C, in cm²/s": {"r²SCAN": -9.4, "PBEsol": -9.2, "RPBE": -8.4}, "limiting saddle, in r²SCAN": {"moving atoms": [{"element": "Al", "off the straight line": 1.36, "neighbours": {"Al": "1 at 2.59, 1 at 2.88", "Cu": "1 at 2.63, 1 at 2.79"}}], "structure": {"elements, in order": "Al15Cu15Al25Cu27", "positions": [[0.1046, 0.1257, 6.5619], [2.5605, 5.5858, 7.631], [0.5877, 2.6338, 7.8976], [3.3333, 2.1975, 8.7229], [0.0563, 5.4359, 8.9895], [-1.1997, 6.3161, 6.5619], [8.8837, 5.5858, 7.631], [-0.7166, 8.8242, 7.8976], [2.029, 8.3879, 8.7229], [6.3795, 5.4359, 8.9895], [5.1235, 6.3161, 6.5619], [-3.7627, 5.5858, 7.631], [5.6066, 8.8242, 7.8976], [8.3522, 8.3879, 8.7229], [-6.2669, 5.4359, 8.9895], [0.5815, 4.7362, 6.5], [2.614, 3.2209, 6.5619], [-2.9808, 7.896, 6.6237], [4.6936, 4.0899, 7.7394], [-2.0768, 6.9318, 8.881], [6.9047, 4.7362, 6.5], [1.3097, 9.4113, 6.5619], [3.3423, 7.896, 6.6237], [3.3893, 10.2803, 7.7394], [4.2463, 6.9318, 8.881], [-5.7417, 4.7362, 6.5], [-3.7092, 3.2209, 6.5619], [-1.6766, 1.7056, 6.6237], [-1.6296, 4.0899, 7.7394], [-0.7726, 0.7414, 8.881], [3.8306, 4.6861, 10.052], [1.2303, 3.8906, 11.1884], [-2.0309, 7.1652, 11.4165], [-5.5403, 6.718, 12.2055], [5.0563, 3.6261, 12.5197], [2.6501, 3.0674, 13.8376], [3.6377, 12.1642, 14.027], [2.5076, 10.8783, 10.0442], [-0.0971, 10.0955, 11.1712], [4.1676, 7.2156, 11.2954], [0.7652, 6.7222, 12.2017], [3.7348, 9.92, 12.4931], [1.3565, 9.3017, 13.9276], [-1.3217, 5.9613, 14.0595], [8.8879, 5.5271, 15.0503], [-2.4894, 4.6907, 10.0556], [6.2583, 10.141, 11.1523], [-0.7819, 0.9786, 11.4077], [7.2077, 6.7032, 12.1928], [-1.2595, 3.7027, 12.5296], [-3.6601, 3.112, 13.9147], [4.9675, 6.0919, 13.5623], [-3.7038, 5.5139, 15.0344], [5.5769, 5.2126, 15.9227], [2.8501, 5.5106, 15.0448], [-0.732, 3.0931, 9.9669], [1.29, 1.5798, 10.0808], [-4.2725, 6.287, 10.1142], [3.3579, 2.4729, 11.2271], [2.9646, 5.213, 12.3485], [0.4313, 2.1305, 13.3242], [9.3246, 7.5486, 13.5364], [0.7735, 4.6453, 13.6359], [-5.5164, 6.979, 14.5992], [5.5808, 3.0805, 9.957], [-0.0072, 7.7746, 10.0684], [2.0341, 6.276, 10.1044], [2.019, 8.7008, 11.2404], [9.2817, 5.1989, 12.3711], [-0.8451, 8.3071, 13.4135], [-3.2873, 7.5343, 13.5246], [7.0122, 4.6212, 13.6009], [0.9272, 6.943, 14.6143], [4.289, 9.3141, 9.9503], [6.3126, 7.7916, 10.0862], [8.3719, 6.292, 10.0946], [-2.9742, 2.5113, 11.2404], [-3.3302, 5.2226, 12.3616], [5.547, 8.3929, 13.0805], [3.0155, 7.5963, 13.4522], [-5.6037, 4.6533, 13.6041], [7.0379, 6.9813, 14.6265]]}}}}, "for reference, copper's adatom on (111), calculated alike": {"migration barrier, eV": {"r²SCAN": 0.05, "PBEsol": 0.05, "RPBE": 0.05}, "activation energy, with its formation, eV": {"r²SCAN": 0.94, "PBEsol": 0.99, "RPBE": 0.75}}, "doubts": ["Some of these results are doubtful; see the notes after them."], "notes_on_the_results": {"doubts": ["We chose this cut among ideal ones. ", "In r²SCAN the Al adatom on (11-1) forms for under 0.15 eV, so in equilibrium this face wouldn't stay in this form.", "In r²SCAN the Cu vacancy on (11-1) forms for under 0.15 eV, so in equilibrium this face wouldn't stay in this form."]}, "run_times": ["r²SCAN relaxation of the crystal, and its stresses in each functional, in the DFT code (10 atoms): 344 s on 16 vCPUs (AMD EPYC).", "r²SCAN relaxation of the clean face in the DFT code (27 atoms): 41 s on 16 vCPUs (Intel Xeon).", "r²SCAN relaxation, 6 runs (81 to 82 atoms): 9 to 10 s each on one H100.", "r²SCAN single point, with a search for lower electronic states, in the DFT code, 5 runs (81 to 82 atoms): 22 to 34 s each on one H100.", "PBEsol single point, with a search for lower electronic states, in the DFT code, 4 runs (81 to 82 atoms): 12 to 13 s each on one H100.", "RPBE single point, with a search for lower electronic states, in the DFT code, 6 runs (81 to 82 atoms): 13 to 21 s each on one H100.", "r²SCAN vibrations in the DFT code (81 atoms): 135 s on one H100.", "search for forms and paths on a learned potential, 2 runs (82 atoms): 512 to 1,261 s each on 16 vCPUs (AMD EPYC).", "r²SCAN single points on proposed structures in the DFT code, 4 runs (82 atoms): 8 to 14 s each on one H100.", "r²SCAN climbing-image elastic band in the DFT code, 5 runs (82 atoms): 19 to 37 s each on one H100.", "PBEsol single point, with a search for lower electronic states, in the DFT code, 7 runs (82 atoms): 161 to 1,352 s each on 16 vCPUs (AMD EPYC, Intel Xeon, Intel Xeon Platinum 8259CL).", "RPBE single point, with a search for lower electronic states, in the DFT code, 5 runs (82 atoms): 120 to 297 s each on 16 vCPUs (AMD EPYC, Intel Xeon).", "r²SCAN single point, with a search for lower electronic states, in the DFT code, 6 runs (82 atoms): 290 to 2,449 s each on 16 vCPUs (AMD EPYC, Intel Xeon).", "r²SCAN vibrations, for some of the atoms, in the DFT code, 12 runs (82 atoms): 90 to 125 s each on one H100."]}